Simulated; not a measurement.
{"formula": "CeTh3N4", "space_group": "Cmmm", "property": "orbital make-up of the electronic states", "method": {"name": "r²SCAN, with Löwdin's projections of the states", "program": "our DFT code", "known_error": "In our tests on 61 crystals, our DFT code and VASP agreed within 0.05 eV on a centre and 1 point on a share nine times in ten, but another choice of orbitals often changes a share by 10 to 60% of itself, and typically moves a centre by 0.1 eV, or by 0.3 for an early metal's d and 0.7 for a metal's p."}, "notes": ["Our DFT code projects the states on free atoms' orbitals, made orthogonal by Löwdin's method, and our own script averages over energy, so counts and shares are approximate.", "A shell's centre is the mean energy of the middle 80% of its filled states, over all its element's atoms, and its marks are the means around their 10% and 90% points. Its count includes its share of the bonds, so a formally empty shell has one too.", "What a shell has below the lowest energy that is counted, as in the 2s bands of N, O and F, is left out, so its count can be short.", "Energies are from the Fermi level, and states are counted down to −12 eV. A shell may have gaps between its marks, so its centre is a mean and needn't be a level. Weight in a distant band can pull a mark far out, and the centre too.", "Densities of states are of both spins, and are converged to about 5%, except beside narrow peaks and in dips. Those at the Fermi level are averaged over about 0.1 eV, so beside a steep edge they take in its tail.", "The rest of the states lies in shells that aren't named, such as most elements' outer s, or in no orbital, as between the atoms. Most metals' empty p shells aren't projected on, so their neighbours' counts and shares take in part of that weight.", "The d shells of Ce and Th are wide enough to take in part of the neighbours' states, so their weight in the filled states and at the Fermi level can be too high.", "The f shell of Th is empty in the free atom, so its count is mixed in from other states, and its weight in the filled states and at the Fermi level depends much on the projection.", "These states are calculated without spin–orbit coupling, which would split Ce 4f, Th 5f and Th 6d.", "The remaining notes are on the crystal's structure and ground state.", "r²SCAN leaves the 4f electron of trivalent Ce at the Fermi level, which can make an insulator a metal. A partly filled 4f shell has several states in r²SCAN, and a calculation can end in one that is up to 0.1 eV per atom above the lowest.", "r²SCAN can give a metal moments that are too large, or that the real one lacks, and can choose the wrong order."], "values": {"filled_shells": {"Ce 5d": {"electrons_per_atom": 1.7, "centre_eV": -2.69, "lower_mark_eV": -4.6, "upper_mark_eV": -0.4}, "Ce 4f": {"electrons_per_atom": 1.1, "centre_eV": -0.67, "lower_mark_eV": -3.2, "upper_mark_eV": -0.1}, "Th 6d": {"electrons_per_atom": 1.9, "centre_eV": -2.99, "lower_mark_eV": -4.8, "upper_mark_eV": -0.5}, "Th 5f": {"electrons_per_atom": 0.6, "centre_eV": -2.48, "lower_mark_eV": -4.3, "upper_mark_eV": -0.2}, "N 2p": {"electrons_per_atom": 3.9, "centre_eV": -3.46, "lower_mark_eV": -4.7, "upper_mark_eV": -2.3}}, "states_at_the_fermi_level_per_eV_per_atom": 0.47, "mean_states_per_eV_per_atom_in_ranges_from_the_fermi_level": {"−1.5 to 0 eV": 0.31, "−0.3 to 0 eV": 0.55, "0 to 0.3 eV": 0.49, "0 to 1.5 eV": 1.15}, "shares_at_the_fermi_level_percent": {"Th 6d": 35, "Ce 4f": 25, "Th 5f": 21, "Ce 5d": 12, "N 2p": 6, "the rest": 2}, "states_at_the_fermi_level_per_eV_per_atom_of_its_element": {"Ce 5d": 0.46, "Ce 4f": 0.92, "Th 6d": 0.44, "Th 5f": 0.26, "N 2p": 0.054}}, "structure": {"cell": {"a": 7.287, "b": 10.312, "c": 3.652}, "sites": [["Ce", "2a", 0, 0, 0], ["Th", "2b", 0.5, 0, 0], ["Th", "4f", 0.25, 0.25, 0.5], ["N", "4h", 0.2554, 0, 0.5], ["N", "4i", 0, 0.2524, 0]], "relaxed_in": "r²SCAN", "starting_structure": "a calculated one from the Alexandria database"}, "ground_state": {"method": "r²SCAN", "program": "our DFT code", "energy_above_hull_meV_per_atom": 1, "magnetic_order": "antiferromagnetic"}, "notes_on_the_results": {"notes": ["Within 1.5 eV of the Fermi level the density of states, per eV and atom and averaged over about 0.1 eV, is highest (2.61) at +1.35 eV. Within 1.5 eV of the Fermi level it is lowest (0.15) at −1.40 eV."]}, "run_times": {"this_property": ["Our DFT code, r²SCAN single point with density of states (16 atoms, 7×7×7 k-mesh, 13×13×13 k-mesh for the density of states, spin-polarised): 1.9 min on 16 vCPUs (Intel Xeon)."]}}